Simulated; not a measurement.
{"formula": "Sc2SeS2", "space_group": "Immm", "property": "core-level shift in X-ray photoemission", "of": {"line": "S 2p", "reference": "2H-TaS₂, in space group 194"}, "method": {"name": "r²SCAN without spin–orbit coupling, with a core electron taken out of one atom in a supercell of 40 atoms, and the valence electrons relaxed (ΔSCF). Our own script subtracts the reference crystal's result", "program": "VASP 6.6.1, with our DFT code and pydefect 0.10.1 for a charged supercell's images", "known_error": "In our tests on 31 lines of mostly covalent crystals with a gap and no oxygen or halogen, it missed the measured shifts by 0.3 eV on average, usually too high, and by about 0.9 in diamond, AlN and ZnS, while in ionic oxides most shifts were about 1 eV too high."}, "notes": ["The hole leaves the supercell charged. The screening part includes a correction of +0.27 eV for its periodic images, with the electrons' permittivity of 7.1 to 8.4 that our DFT code gives in r²SCAN.", "Counted from the valence band's top, as the known error's measurements of such crystals are too, a shift tells as much of that top as of the atom's charge. Counted from the Fermi level, as most spectra are, the line would lie higher by up to that top's real distance from the conduction band. The top is r²SCAN's, whose error differs between kinds of state, so a small shift between two crystals with unlike tops may be the functional's.", "A positive shift is a higher binding energy than the reference's. The initial-state part is from the level's depth in the ground state, and the screening part is positive where the hole is screened less well than in the reference. Satellites, vibrations and surfaces are left out.", "The level's depth is from the crystal's own cell, and the screening part from two runs of the supercell with the same settings, with the hole and without. There the hole's atom is a species of its own, and the others may have softer PAW files.", "The reference was calculated at its measured structure.", "The remaining notes are on the crystal's structure and ground state.", "The gap in r²SCAN is typically 20 to 30% too narrow, by our tests."], "values": {"binding_energy_from_the_valence_band_top_eV": 160.38, "binding_energy_shift_eV": -0.43, "initial_state_part_eV": -1.01, "screening_part_eV": 0.58, "counted_from": "the valence band's top", "reference_counted_from": "the Fermi level"}, "structure": {"cell": {"a": 3.765, "b": 5.112, "c": 11.86}, "sites": [["Sc", "4i", 0, 0, 0.1631], ["Se", "2b", 0, 0.5, 0.5], ["S", "4j", 0.5, 0, 0.3098]], "relaxed_in": "r²SCAN", "starting_structure": "a calculated one, made by putting other elements into a structure from the Materials Project or the Crystallography Open Database and relaxing it with the learned potential PET-OMat"}, "ground_state": {"method": "r²SCAN", "program": "our DFT code", "energy_above_hull_meV_per_atom": 13, "magnetic_order": "none"}, "run_times": {"this_property": ["Our DFT code, r²SCAN DFPT permittivity and Born charges with their ground state (5 atoms, 200 k-points, further k-points of its own for the field's response): 11 s on 16 vCPUs (AMD EPYC).", "pydefect, image-charge correction: 2 s on 4 vCPUs (Intel Xeon).", "Its runs, timed or not, include those on its reference."]}}